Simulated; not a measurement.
{"formula": "ZnIn2Se4", "space_group": "P3m1", "property": "relaxed structure and formation energy", "method": {"name": "r²SCAN+rVV10", "program": "dft", "known_error": "On layered crystals in our tests, it missed measured formation enthalpies by 0.08 eV per atom and volumes by 1.9% on average. Its competing phases and elements may have used any of our builds. Put on one zero, their energies agreed within 0.13 meV per atom in nine of ten, but about one magnetic run in fifty ended in another state."}, "notes": ["A learned potential took the relaxation's first steps, and DFT finished it. No distortion of lower symmetry was looked for, except any that an order of spins or orbitals brings, so the crystal may be unstable against one.", "The hull is built from a list of measured and predicted phases of these elements, in the same method. Most of those were relaxed by a learned potential and then loosely by DFT, which in a few left the potential's cell as it was.", "A label such as In1 counts that element's sites, in the structure's order.", "The formation energy is relative to hcp Zn, fcc In and trigonal Se."], "caution": "Some of these results are doubtful; see the notes after them.", "values": {"formation_energy_eV_per_atom": -0.673, "energy_above_hull_meV_per_atom": 64, "cohesive_energy_eV_per_atom": 3.21, "band_gap_eV": 0.3, "gap_is_direct": true, "least_direct_gap_eV": 0.3, "density_g_per_cm3": 5.56, "volume_Å3_per_atom": 26.07, "magnetic_order": "none", "dimensions_of_bonding": 2, "is_polar": true, "nearest_neighbours_Å": {"Zn–Se": 2.41, "In–Se": 2.56}, "neighbours": {"Zn": "4 Se (3 at 2.41 and 1 at 2.63 Å) [ZnSe₄ tetrahedron, angles 105 to 113°]", "In1": "4 Se (1 at 2.56 and 3 at 2.61 Å) [InSe₄ tetrahedron, angles 101 to 117°]", "In2": "6 Se (3 at 2.70 and 3 at 2.83 Å) [InSe₆ octahedron, angles 86 to 97°]", "Se1": "3 In at 2.61 Å", "Se2": "1 Zn at 2.63 Å and 3 In at 2.70 Å", "Se3": "3 Zn at 2.41 Å", "Se4": "4 In (1 at 2.56 and 3 at 2.83 Å)"}, "lowest_mixture_of_other_formulas": [{"formula": "In2Se3", "space_group": "I4_1/amd", "share_of_atoms": 0.714, "formation_energy_eV_per_atom": -0.674, "structure_is_by_analogy": true}, {"formula": "ZnSe", "space_group": "F-43m", "share_of_atoms": 0.286, "formation_energy_eV_per_atom": -0.828, "structure_is_from": "the Materials Project"}], "energy_above_that_mixture_meV_per_atom": 45}, "measured": ["Measured on ZnIn2Se4 (defect chalcopyrite, I-4): band gap 1.82 eV (298 K).", "Measured on ZnIn2Se4 (I-4): band gap 1.82 eV.", "Measured on ZnIn2Se4 (phase not stated): band gap 1.82 eV (single crystal, photoelectric measurements).", "Measured on ZnIn2Se4 (tetragonal, I-4): density 5.36 g/cm³ (directly measured, not X-ray).", "Measured on ZnIn2Se4 (defect chalcopyrite, I-4): density 5.44 g/cm³.", "Measured on ZnIn2Se4 (alloy, I-42m): smallest direct gap 1.82 eV.", "Measured on ZnIn2Se4 (phase not stated): smallest direct gap 2.0 eV.", "Measured on ZnIn2Se4 (I-4): volume 26.60 Å³/atom (diffraction)."], "structure": {"cell": {"a": 4.036, "c": 12.936}, "sites": [["Zn", "1a", 0, 0, 0], ["In", "1b", "1/3", "2/3", 0.3705], ["In", "1c", "2/3", "1/3", 0.6919], ["Se", "1a", 0, 0, 0.2797], ["Se", "1a", 0, 0, 0.7966], ["Se", "1b", "1/3", "2/3", 0.0487], ["Se", "1b", "1/3", "2/3", 0.5685]], "relaxed_in": "r²SCAN+rVV10", "before_relaxation": {"source": "a calculated one from the Alexandria database", "space_group": "P3m1", "cell": {"a": 4.102, "c": 13.278}, "sites": [["Zn", "1a", 0, 0, 0], ["In", "1b", "1/3", "2/3", 0.3779], ["In", "1c", "2/3", "1/3", 0.6945], ["Se", "1a", 0, 0, 0.2879], ["Se", "1a", 0, 0, 0.7973], ["Se", "1b", "1/3", "2/3", 0.0485], ["Se", "1b", "1/3", "2/3", 0.5734]]}}, "notes_on_the_results": {"notes": ["With a gap as narrow as this crystal's, r²SCAN+rVV10 can put the wrong valley lowest, as it does in Ge.", "Through its 4 Se, Zn shares corners with 6 Zn (Zn–Se–Zn 113°) and 3 In. Through its 4 Se, In1 shares corners with 9 In (In–Se–In 101 to 124°). Through its 6 Se, In2 shares edges with 6 In, and corners with 3 Zn and 3 In (In–Se–In 124°).", "The strongest bonds, judged by their lengths, form layers, and the shortest contact between those is Zn–Se at 3.62 Å.", "The crystal lies 64 meV per atom above another structure of this formula, a measured one (COD 1537376) in space group I-4. That structure has a formation energy of −0.737 eV per atom and 26.8 Å³ per atom, and is listed with 7 atoms in its primitive cell. On its own mesh of k-points, that structure's gap is 1.5 eV in r²SCAN+rVV10.", "No moments survive from a start with parallel spins.", "The band gap is direct, at Γ. The valence bands are as high at A, to within 0.01 eV.", "In r²SCAN+rVV10, a gap as narrow as this crystal's is often half the real one, or less."]}, "run_times": {"relaxation_and_ground_state": ["The learned potential PET-MAD, first guess at the structure, which DFT may not use (7 atoms): 10 s on 4 vCPUs (AMD EPYC).", "r²SCAN+rVV10 single point, 4 runs (7 atoms): from 7 s (72 k-points, spin-polarised) to 15 s (72 k-points, spin-polarised, light settings) on 4 vCPUs, summing to 41 s.", "r²SCAN+rVV10 relaxation (7 atoms, 144 k-points, 9 steps): 53 s on 4 vCPUs (Intel Xeon).", "r²SCAN+rVV10 relaxation (7 atoms, 225 k-points, 2 steps): 5 s on 16 vCPUs (AMD EPYC).", "r²SCAN+rVV10 single point with band energies (7 atoms, 144 k-points, bands at 122 k-points): 10 s on 16 vCPUs (Intel Xeon).", "r²SCAN+rVV10 single point with band energies (7 atoms, 144 k-points, bands at 17 k-points): 8 s on 4 vCPUs (AMD EPYC).", "Together these used 11 vCPU-minutes."]}}